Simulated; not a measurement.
{"material": "amorphous Ho₀.₈Ta₀.₂O₁.₇ on Si", "family": "amorphous insulators on silicon, germanium and other cubic channels", "design": {"channel": "Si", "host": "Ho", "guest": "Ta", "share": 0.2, "nitrogen": 0}, "what": "one cell of amorphous Ho₀.₈Ta₀.₂O₁.₇", "formula": "Ho29Ta7O61", "method": "Quenched from the melt with the learned potential PET-MAD, which also gave the vibrations, and relaxed with its cell in r²SCAN (our DFT code). The gap with vibrations is from one snapshot, so its difference from the gap at rest is noisy. A gap is at Γ. It passes over one filled level for every 20 anions, and up to as many empty ones that are spread over fewer than ten atoms. The optical permittivity is from r²SCAN in VASP.", "check_against_measurements": {"summary": "This method failed its check, against internal photoemission from one group on 12 channels and photoemission from seven groups on silicon. Between channels, a change in the insulator's conduction edge over the channel's valence edge was 0.68 eV off (root mean square), where 0.5 was allowed and predicting no change gives 0.70. A change of insulator was 0.69 eV off for electrons, against 0.64, and 0.87 for holes, against 0.92. Without silica, both were about twice as far off as predicting no change. Against internal photoemission, the conduction edges of insulators other than silica lay 0.5 eV too low on silicon, on average, and 0.5 eV too high on germanium. Barriers for holes were 0.7 eV too high on average, and Al₂O₃'s and HfO₂'s on silicon 0.9 to 2.3 eV too high. Nine of the alloy channels weren't compared, SiGe among them. The channel's gap, which the barrier for electrons subtracts, is unchecked, as are the density, the permittivity and the bonds.", "properties": {}}, "known_limit": "Where our DFT code holds a lanthanide's 4f shell in the core, it uses pslibrary's PAW files with an added f projector. That projector was set by agreement with VASP, so a repeat in VASP isn't wholly independent.", "caveats": ["The learned potential treated Ho as Y. DFT has Ho with its 4f shell in the core, so the edges leave out any 4f levels.", "By our own rule, a cell is partly crystallised if its cations' strongest Bragg peak is over half a perfect crystal's. Glassy ones have 0.15 to 0.4 of it, and some lie between.", "The hybrid's gaps of these glasses can miss those of real films by about 2 eV either way. Silica's is 9.9 eV against a measured 8.9 (Afanas'ev and Stesmans, 2000)."], "quench_ps": 13.8, "partly_crystallised": false, "density_g_cm3": 8.527, "optical_permittivity_zz": 3.939, "gap_ev": {"r2scan": 4.227, "hse06": 5.256, "dielectric_dependent_pbe0": 6.037, "dielectric_dependent_pbe0_with_vibrations": 5.597}, "cations": {"Ho": {"anions_around": 6.621, "median_bond_angstrom": 2.28}, "Ta": {"anions_around": 5.857, "median_bond_angstrom": 1.987}}, "largest_force_left_ev_angstrom": 0.047, "structure_from_learned_potential": {"lattice_angstrom": [[11.185, 0.0, 0.0], [0.0, 11.185, 0.0], [0.0, 0.0, 11.185]], "sites_fractional": [["O", 0.4405, 0.7415, 0.1793], ["Ho", 0.8274, 0.4677, 0.0731], ["O", 0.9812, 0.5699, 0.98], ["O", 0.1009, 0.3385, 0.04], ["Ho", 0.8518, 0.2498, 0.3199], ["O", 0.9211, 0.8916, 0.719], ["O", 0.6759, 0.8283, 0.0677], ["Ta", 0.1444, 0.9559, 0.0244], ["O", 0.4429, 0.7184, 0.9436], ["O", 0.1377, 0.0336, 0.5949], ["O", 0.4371, 0.6208, 0.7321], ["O", 0.5623, 0.528, 0.4313], ["O", 0.5809, 0.265, 0.2016], ["O", 0.8493, 0.6848, 0.1894], ["Ho", 0.9576, 0.4548, 0.6478], ["Ho", 0.2122, 0.095, 0.7575], ["O", 0.7185, 0.4885, 0.2566], ["O", 0.6899, 0.2976, 0.4236], ["Ho", 0.9591, 0.1985, 0.0114], ["Ta", 0.6734, 0.1499, 0.1079], ["O", 0.6089, 0.1899, 0.9532], ["O", 0.717, 0.0844, 0.7488], ["Ho", 0.8153, 0.9003, 0.1693], ["Ho", 0.0384, 0.6935, 0.127], ["Ho", 0.6332, 0.6651, 0.1796], ["O", 0.7572, 0.9359, 0.5284], ["O", 0.0925, 0.4245, 0.7914], ["O", 0.3609, 0.966, 0.7162], ["O", 0.9736, 0.8571, 0.02], ["O", 0.9531, 0.4241, 0.2683], ["O", 0.2921, 0.2095, 0.2135], ["O", 0.2418, 0.7385, 0.6139], ["Ho", 0.6479, 0.4235, 0.5786], ["Ho", 0.4202, 0.6298, 0.54], ["O", 0.1133, 0.1156, 0.9237], ["Ta", 0.6091, 0.8659, 0.4597], ["Ho", 0.3015, 0.9414, 0.5277], ["O", 0.8015, 0.55, 0.5595], ["O", 0.8087, 0.2719, 0.1296], ["Ho", 0.2868, 0.786, 0.2935], ["Ta", 0.1066, 0.6867, 0.5054], ["O", 0.805, 0.0547, 0.0167], ["O", 0.3026, 0.9788, 0.3167], ["O", 0.0166, 0.6533, 0.6678], ["O", 0.7604, 0.0772, 0.2486], ["Ho", 0.5108, 0.0817, 0.7916], ["Ta", 0.1294, 0.4804, 0.9398], ["O", 0.1785, 0.3132, 0.4173], ["O", 0.9388, 0.7581, 0.4768], ["O", 0.6646, 0.5578, 0.0169], ["Ho", 0.3175, 0.7659, 0.7968], ["Ho", 0.4485, 0.1261, 0.3033], ["Ho", 0.8103, 0.741, 0.6249], ["O", 0.4793, 0.4988, 0.1951], ["O", 0.6825, 0.808, 0.3227], ["Ta", 0.5679, 0.41, 0.3043], ["O", 0.3062, 0.0065, 0.0232], ["Ho", 0.0076, 0.7537, 0.837], ["Ho", 0.9765, 0.9566, 0.5291], ["O", 0.4014, 0.4329, 0.5824], ["Ho", 0.1422, 0.4729, 0.3062], ["O", 0.5702, 0.9163, 0.8678], ["Ho", 0.2701, 0.2254, 0.0261], ["Ho", 0.4076, 0.3801, 0.7717], ["O", 0.5458, 0.0418, 0.1493], ["Ho", 0.1582, 0.1159, 0.3223], ["Ho", 0.6962, 0.1353, 0.5599], ["O", 0.1872, 0.8242, 0.1263], ["Ho", 0.8759, 0.5868, 0.3639], ["Ho", 0.4844, 0.8875, 0.0444], ["Ho", 0.7196, 0.2827, 0.8151], ["O", 0.9677, 0.1145, 0.4033], ["O", 0.8113, 0.3105, 0.6395], ["O", 0.5505, 0.0285, 0.4633], ["O", 0.4443, 0.3154, 0.3869], ["Ho", 0.7639, 0.9287, 0.864], ["O", 0.5556, 0.2385, 0.6636], ["O", 0.1877, 0.5542, 0.1296], ["Ho", 0.3647, 0.5875, 0.0616], ["O", 0.2573, 0.6154, 0.4177], ["O", 0.0646, 0.6597, 0.3152], ["O", 0.1915, 0.6419, 0.8989], ["O", 0.1579, 0.8873, 0.8632], ["Ho", 0.6064, 0.6384, 0.8501], ["O", 0.8677, 0.3431, 0.9154], ["O", 0.6085, 0.4473, 0.7779], ["O", 0.6144, 0.7466, 0.5821], ["O", 0.0441, 0.5166, 0.4855], ["O", 0.4387, 0.8103, 0.442], ["O", 0.1422, 0.8487, 0.4388], ["O", 0.2581, 0.2724, 0.6681], ["Ta", 0.315, 0.2974, 0.5115], ["O", 0.3679, 0.1973, 0.8582], ["O", 0.0703, 0.0657, 0.1441], ["O", 0.307, 0.4266, 0.9458], ["O", 0.7828, 0.7259, 0.8187], ["O", 0.3316, 0.1344, 0.4786]]}, "structure_after_r2scan": {"lattice_angstrom": [[10.835, -0.115, 0.098], [-0.115, 10.932, 0.041], [0.098, 0.041, 11.552]], "sites_fractional": [["O", 0.4407, 0.7384, 0.1773], ["Ho", 0.8166, 0.4701, 0.0723], ["O", 0.9779, 0.5679, 0.9847], ["O", 0.1026, 0.3385, 0.0371], ["Ho", 0.8534, 0.2457, 0.3161], ["O", 0.9176, 0.8908, 0.7193], ["O", 0.675, 0.8274, 0.0671], ["Ta", 0.1427, 0.9563, 0.0199], ["O", 0.433, 0.7123, 0.9459], ["O", 0.137, 0.0248, 0.6043], ["O", 0.4414, 0.6239, 0.7309], ["O", 0.5706, 0.5311, 0.4367], ["O", 0.5884, 0.2655, 0.2111], ["O", 0.8511, 0.6867, 0.1882], ["Ho", 0.9597, 0.4525, 0.6426], ["Ho", 0.2076, 0.0864, 0.7612], ["O", 0.7229, 0.492, 0.2559], ["O", 0.7016, 0.2989, 0.4314], ["Ho", 0.9562, 0.2026, 0.0092], ["Ta", 0.6713, 0.1509, 0.1077], ["O", 0.6034, 0.1916, 0.9595], ["O", 0.7132, 0.0837, 0.7549], ["Ho", 0.8226, 0.9026, 0.1591], ["Ho", 0.0433, 0.6903, 0.1243], ["Ho", 0.634, 0.6703, 0.1864], ["O", 0.7612, 0.9427, 0.5303], ["O", 0.0875, 0.4219, 0.7921], ["O", 0.3644, 0.9668, 0.712], ["O", 0.9749, 0.8543, 0.0146], ["O", 0.9591, 0.4247, 0.2757], ["O", 0.2984, 0.2167, 0.2071], ["O", 0.2474, 0.7402, 0.6148], ["Ho", 0.6442, 0.4215, 0.5825], ["Ho", 0.4245, 0.635, 0.5432], ["O", 0.1118, 0.1165, 0.9254], ["Ta", 0.6138, 0.8705, 0.4535], ["Ho", 0.3044, 0.9431, 0.529], ["O", 0.8015, 0.5482, 0.5641], ["O", 0.8145, 0.2755, 0.1309], ["Ho", 0.284, 0.7849, 0.2923], ["Ta", 0.1108, 0.6873, 0.5107], ["O", 0.8026, 0.0544, 0.0135], ["O", 0.3045, 0.9786, 0.3063], ["O", 0.0172, 0.6513, 0.6674], ["O", 0.7654, 0.0744, 0.2397], ["Ho", 0.5068, 0.0794, 0.7989], ["Ta", 0.1285, 0.4808, 0.9336], ["O", 0.1782, 0.3181, 0.4152], ["O", 0.9388, 0.7557, 0.4814], ["O", 0.6409, 0.5541, 0.0263], ["Ho", 0.3226, 0.7681, 0.7962], ["Ho", 0.451, 0.1253, 0.3035], ["Ho", 0.808, 0.7401, 0.6283], ["O", 0.471, 0.497, 0.2179], ["O", 0.6903, 0.8139, 0.3194], ["Ta", 0.5718, 0.4111, 0.3151], ["O", 0.3125, 0.0119, 0.0123], ["Ho", 0.0043, 0.7509, 0.8349], ["Ho", 0.9779, 0.9576, 0.5259], ["O", 0.4004, 0.4346, 0.5817], ["Ho", 0.1494, 0.4789, 0.3062], ["O", 0.5642, 0.9068, 0.8694], ["Ho", 0.2728, 0.226, 0.0225], ["Ho", 0.3994, 0.3803, 0.7649], ["O", 0.5423, 0.0382, 0.1513], ["Ho", 0.1613, 0.1169, 0.3105], ["Ho", 0.6969, 0.1382, 0.5694], ["O", 0.1913, 0.8294, 0.1247], ["Ho", 0.8791, 0.5889, 0.3637], ["Ho", 0.4778, 0.8831, 0.045], ["Ho", 0.7154, 0.284, 0.8174], ["O", 0.973, 0.1136, 0.4007], ["O", 0.8089, 0.3076, 0.6465], ["O", 0.5518, 0.0341, 0.4607], ["O", 0.454, 0.3067, 0.4006], ["Ho", 0.7624, 0.9271, 0.8645], ["O", 0.5491, 0.2351, 0.6659], ["O", 0.1946, 0.5552, 0.1279], ["Ho", 0.3803, 0.5722, 0.0678], ["O", 0.2601, 0.6168, 0.4227], ["O", 0.0704, 0.6664, 0.31], ["O", 0.1814, 0.6458, 0.8855], ["O", 0.159, 0.8907, 0.8606], ["Ho", 0.6, 0.6345, 0.857], ["O", 0.8587, 0.3474, 0.9202], ["O", 0.6046, 0.4454, 0.7789], ["O", 0.6131, 0.7499, 0.5739], ["O", 0.043, 0.5183, 0.4831], ["O", 0.4397, 0.8115, 0.4346], ["O", 0.1467, 0.8514, 0.4417], ["O", 0.25, 0.2639, 0.6624], ["Ta", 0.31, 0.2946, 0.5117], ["O", 0.3616, 0.2014, 0.852], ["O", 0.0683, 0.0653, 0.1398], ["O", 0.3101, 0.4304, 0.9399], ["O", 0.7804, 0.7201, 0.8193], ["O", 0.3172, 0.1306, 0.4644]]}, "run_times": ["r²SCAN and HSE06 on the channel's crystal in our DFT code (8 atoms): 26 s on 16 vCPUs (Intel Xeon).", "melt, quench and vibrations of the glass with PET-MAD, 6 runs (97 atoms): 1,754 to 2,064 s each on 4 vCPUs (AMD EPYC).", "r²SCAN relaxation of the glass in our DFT code, 6 runs (97 atoms): 87 to 272 s each on 16 vCPUs (AMD EPYC).", "levels of the glass in our DFT code, once with HSE06 and twice with dielectric-dependent PBE0, 6 runs (97 atoms): 202 to 281 s each on 16 vCPUs (AMD EPYC).", "melt and quench of the insulator on the channel with PET-MAD, 10 runs (212 atoms): 941 to 1,271 s each on 16 vCPUs (AMD EPYC).", "r²SCAN relaxation of the stack in our DFT code, 10 runs (212 atoms): 132 to 377 s each on 16 vCPUs (AMD EPYC, Intel Xeon)."]}